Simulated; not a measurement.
{"formula": "SrZnPF", "space_group": "P4/nmm", "property": "doping limits", "method": {"name": "r²SCAN supercells of the charged native defects, at one k-point, corrected for their size, and set against HSE06's band edges", "program": "VASP 6.6.1, with our DFT code for the band edges and the permittivity, and pydefect 0.10.1 for the correction", "known_error": "Where two crystals' limits differed by 0.75 eV or more, the one with the lower value had reached the higher measured carrier density in 26 of 26 p-type pairs, mostly against three oxides, and 36 of 47 n-type ones, and in wide gaps the limits can be too hopeful by 0.7 eV or more."}, "notes": ["The limits are from vacancies of Sr, Zn, P and F; interstitial Sr, Zn, P and F; the antisites F on P, F on Sr, F on Zn, P on Sr, P on Zn, Sr on F, Sr on P, Zn on F, Zn on P and P on F. Net charges are in brackets, with any spin. With its electrons paired, each is taken at its usual charges, or, if it has none, at growing charges of both signs, up to one that is too great for it, and beyond 4 only as far as its ions' full charges lead. Unpaired electrons are tried where one of those states has a level for them. A listed state needn't be the defect's stable one anywhere in the gap, and at a high charge may include carriers that the host traps beside it. The supercell has 64 atoms, and its images lie 11.4 Å apart. There, at one mean-value k-point, away from Γ, VASP relaxed 127 defect structures with PBEsol, and then, with r²SCAN, each defect's best at each charge that it held. A relaxation stops, often at its first step in the second functional, once it is predicted to gain under 4 meV more in the first or 8 meV in the second, and that gain is counted. One that runs out of steps may have up to 50 meV left. The size correction (after Kumagai and Oba) uses a static permittivity of 12.1 to 16.5 by axis.", "A limit is the Fermi level at which the first of these native defects costs nothing, and says nothing of whether a dopant dissolves or is shallow. The growth may be as rich in F as the element is at 0 K, and isn't limited by the hot gas.", "The remaining notes are on the crystal's structure and ground state.", "The gap in r²SCAN is typically 20 to 30% too narrow, by our tests."], "values": {"host_band_gap_eV": 1.71, "p_type_limit_above_valence_band_eV": null, "n_type_limit_below_conduction_band_eV": 0.18, "growth_for_these_limits": "the best for each doping"}, "structure": {"origin_choice": 2, "cell": {"a": 4.013, "c": 9.014}, "sites": [["Sr", "2c", 0.25, 0.25, 0.3412], ["Zn", "2a", 0.75, 0.25, 0], ["P", "2c", 0.25, 0.25, 0.8392], ["F", "2b", 0.75, 0.25, 0.5]], "relaxed_in": "r²SCAN", "starting_structure": "a measured one from the Crystallography Open Database"}, "ground_state": {"method": "r²SCAN", "program": "our DFT code", "energy_above_hull_meV_per_atom": 0, "magnetic_order": "none"}, "notes_on_the_results": {"notes": ["Aligned by the mean electrostatic potential, HSE06's valence-band top lies 0.29 eV below r²SCAN's, and its conduction-band bottom 0.23 eV above r²SCAN's, whose gap is 1.19 eV with the supercell's settings. The chemical potentials are bounded by the crystal's competing phases, calculated in our DFT code with r²SCAN at 0 K. Any lower form of its own formula is ignored.", "p-type limit: not settled, since a calculation gave no energy for interstitial F (+), which might pin first. The structures that did settle put it at −0.38 eV or more, counted from the valence-band top into the gap. Only with the Fermi level at that value would the F vacancy (+) cost nothing. This is with chemical potentials, counted from the elements at 0 K, of −3.06 eV for Sr, −0.19 eV for Zn, −0.40 eV for P and −4.83 eV for F, in equilibrium with solid SrF₂ from the Materials Project, solid ZnP₂ from the Materials Project and solid Zn₃P₂ from the Materials Project.", "In that growth, with the Fermi level at the valence-band top, the formation energies, in the order in which the donors would pin it, are 0.38 eV for the F vacancy (+), 1.23 eV for P on Zn (3+), 1.69 eV for Zn on P (3+), 1.85 eV for the P vacancy (3+), 1.26 eV for F on P (2+), 1.33 eV for the P vacancy (2+, spin 1/2), 1.54 eV for P on Zn (2+, spin 1/2), 1.75 eV for Zn on P (2+, spin 1/2), 0.97 eV for the P vacancy (+), 1.97 eV for interstitial Zn (2+), 3.17 eV for interstitial P (3+), 4.36 eV for Sr on P (3+), 4.47 eV for Sr on F (3+), 1.71 eV for F on P (+, spin 1/2), 1.94 eV for P on Zn (+), 2.15 eV for Zn on P (+), 4.75 eV for interstitial Sr (2+), 5.03 eV for Sr on P (2+, spin 1/2), 3.09 eV for Zn on F (+), 3.40 eV for interstitial P (+), 3.63 eV for P on Sr (+) and 6.05 eV for Sr on P (+). Where a defect costs more at a greater charge, by these energies it never takes that charge with the Fermi level in the gap. Around the F vacancy (+), its 4 nearest Sr (at first 2.46 Å away) move about 0.15 Å outwards, and its 4 nearest F (at first 2.84 Å away) move about 0.15 Å inwards.", "n-type limit: 0.18 eV, counted from the conduction-band bottom into the gap. With the Fermi level there, the Zn vacancy (2−) costs nothing. By HSE06's edges that is too near the edge to tell whether n-type doping is hindered. This is in the growth that favours n-type doping most, with chemical potentials, counted from the elements at 0 K, of −2.88 eV for Sr, −0.01 eV for Zn, −0.68 eV for P and −4.92 eV for F, in equilibrium with solid SrF₂ from the Materials Project, solid Zn₃P₂ from the Materials Project and solid Sr₄Zn₅₁ from the Materials Project.", "In that growth, with the Fermi level at the conduction-band bottom, the formation energies, in the order in which the acceptors would pin it, are −0.36 eV for the Zn vacancy (2−), 0.36 eV for the Sr vacancy (2−), 2.21 eV for F on Zn (3−), 2.42 eV for F on Sr (3−), 2.46 eV for Zn on P (3−), 2.76 eV for P on Sr (3−), 2.30 eV for Zn on P (2−, spin 1/2), 2.46 eV for F on Zn (2−, spin 1/2), 3.16 eV for P on Sr (2−, spin 1/2), 1.58 eV for interstitial F (−), 2.14 eV for the P vacancy (−), 2.20 eV for Zn on P (−, spin 1), 4.93 eV for P on F (2−), 2.61 eV for interstitial P (−), 2.86 eV for F on Zn (−), 3.74 eV for P on Sr (−), 4.71 eV for P on F (−, spin 1/2) and 6.99 eV for Sr on P (−). Where a defect costs more at a greater charge, by these energies it never takes that charge with the Fermi level in the gap. Around the Zn vacancy (2−), its 4 nearest P (at first 2.48 Å away) move about 0.1 Å outwards, and its 4 nearest Zn (at first 2.84 Å away) move about 0.2 Å inwards.", "Interstitial P (2+), F on Sr (+), F on Zn (+), P on Sr (3+), P on Sr (2+), Sr on P (5+), Sr on P (4+), Zn on F (3+), Zn on F (2+), Zn on P (5+), Zn on P (4+) and F on Sr (−) are left out, since each doesn't hold that charge here, and takes electrons from the valence band or from distant atoms. Sr on F (+), the F vacancy (−), the P vacancy (3−), the P vacancy (2−), interstitial P (3−), interstitial P (2−), P on Sr (5−), P on Sr (4−), Sr on F (−), Sr on P (3−), Sr on P (2−) and Zn on F (−) are left out, since each doesn't hold that charge here, and gives electrons to the conduction band or to distant atoms. Whether a defect holds a charge was tested only in PBEsol or r²SCAN, so a state that is left out might be held with the Fermi level between r²SCAN's band edge and HSE06's. The n-type limit lies beyond r²SCAN's own band edge, so such a state could pin the Fermi level sooner. A hole or an electron in a wide orbital that is made of a band's own states is taken to move with that band's edge from r²SCAN to HSE06. The formation energies above include that change, which is 0.58 eV for the P vacancy (3+), 0.29 eV for the P vacancy (2+, spin 1/2) and 0.58 eV for interstitial P (+)."]}, "run_times": {"this_property": ["Our DFT code, r²SCAN single point (8 atoms, 64 k-points): 5 s on 4 vCPUs (AMD EPYC).", "Our DFT code, HSE06 single point (8 atoms, 147 k-points): 21 s on 16 vCPUs (AMD EPYC).", "Our DFT code, r²SCAN single point with band energies (8 atoms, 128 k-points, bands at 4 k-points): 7 s on 4 vCPUs (AMD EPYC).", "Our DFT code, r²SCAN DFPT Γ-point phonons, permittivity and Born charges with their ground state (8 atoms, 144 k-points, 1,152-point k-mesh for the density and further k-points of its own for the field's response): 47 s on 16 vCPUs (AMD EPYC).", "pydefect, finite-size charge corrections, 167 runs: 1 to 5 s each on 4 vCPUs, summing to 7.2 min.", "Its runs, timed or not, include those on the perfect crystal, and any on an element, but not those behind its hull of competing phases."]}}